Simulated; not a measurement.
{"formula": "K2Cr(CO3)(PO4)", "space_group": "P2_1/m", "property": "electric field gradients and quadrupole couplings", "method": {"name": "r²SCAN+U (U = 1 eV on Cr)", "program": "dft", "known_error": "In our tests on 74 crystals, none a known magnet or with a U, 83 quadrupole couplings lay typically 10% from the measured ones, but small ones can be far off, and in four salts with nearly degenerate d orbitals Fe's Mössbauer splittings were mostly 1.6 to 3 times too large."}, "notes": ["The gradients are for atoms at rest. Vzz is the tensor's principal value of largest size. A coupling is the size of eQVzz/h, for the isotope's tabulated quadrupole moment Q (Stone, IAEA, INDC(NDS)-0833, 2021). A site's number counts its element's sites in the structure's order.", "The gradients are those of the magnetic state, whose order, uneven filling of the orbitals or slight distortion can give a site a gradient or an asymmetry that the structure's symmetry forbids. Where it makes a site's atoms differ, the largest is given. An NQR line leaves out the hyperfine field of that order, which would split it.", "The remaining notes are on the crystal's structure and ground state.", "In our tests on oxides, the gap in r²SCAN with a U missed measured ones by 0.5 eV on average, and was about as often too wide as too narrow.", "r²SCAN+U can choose the wrong magnetic order, or give one to a crystal that really has none."], "values": {"sites": {"K": {"Vzz_1e21_V_per_m2": 1.56, "asymmetry": 0.58, "Vzz_axis": "at 50° to its shortest bond (to O)", "isotope": "39K", "quadrupole_coupling_size_MHz": 2.27, "highest_NQR_line_MHz": 1.2}, "Cr": {"Vzz_1e21_V_per_m2": 2.62, "asymmetry": 0.39, "isotope": "53Cr", "quadrupole_coupling_size_MHz": 9.48, "highest_NQR_line_MHz": 4.86}, "C": {"Vzz_1e21_V_per_m2": 2.72, "asymmetry": 0.53}, "P": {"Vzz_1e21_V_per_m2": -1.19, "asymmetry": 0.79}, "O1": {"Vzz_1e21_V_per_m2": 10.6, "asymmetry": 0.0, "isotope": "17O", "quadrupole_coupling_size_MHz": 6.56, "highest_NQR_line_MHz": 1.97}, "O2": {"Vzz_1e21_V_per_m2": -12.1, "asymmetry": 0.71, "isotope": "17O", "quadrupole_coupling_size_MHz": 7.48, "highest_NQR_line_MHz": 2.08}, "O3": {"Vzz_1e21_V_per_m2": 11.0, "asymmetry": 0.08, "isotope": "17O", "quadrupole_coupling_size_MHz": 6.82, "highest_NQR_line_MHz": 2.04}, "O4": {"Vzz_1e21_V_per_m2": 10.3, "asymmetry": 0.41, "isotope": "17O", "quadrupole_coupling_size_MHz": 6.38, "highest_NQR_line_MHz": 1.86}, "O5": {"Vzz_1e21_V_per_m2": 10.1, "asymmetry": 0.3, "isotope": "17O", "quadrupole_coupling_size_MHz": 6.24, "highest_NQR_line_MHz": 1.84}, "O6": {"Vzz_1e21_V_per_m2": 10.3, "asymmetry": 0.19, "isotope": "17O", "quadrupole_coupling_size_MHz": 6.4, "highest_NQR_line_MHz": 1.91}}}, "structure": {"cell": {"a": 5.49, "b": 6.593, "c": 9.627, "beta": 91.24}, "sites": [["K", "4f", 0.2506, 0.0275, 0.2572], ["Cr", "2e", 0.2226, 0.25, 0.8576], ["C", "2e", 0.2635, 0.25, 0.6076], ["P", "2e", 0.7241, 0.25, 0.0667], ["O", "2e", 0.0552, 0.25, 0.6708], ["O", "2e", 0.288, 0.25, 0.4808], ["O", "2e", 0.4461, 0.25, 0.6984], ["O", "2e", 0.451, 0.25, 0.0213], ["O", "2e", 0.8886, 0.25, 0.9392], ["O", "4f", 0.2247, 0.5596, 0.8439]], "relaxed_in": "r²SCAN+U (U = 1 eV on Cr)", "starting_structure": "a calculated one from the Materials Project"}, "ground_state": {"method": "r²SCAN+U", "program": "dft", "energy_above_hull_meV_per_atom": 22, "magnetic_order": "antiferromagnetic"}, "run_times": {"this_property": ["r²SCAN+U single point with electric field gradients (24 atoms, 120 k-points, spin-polarised): 57 s on 16 vCPUs (Intel Xeon)."]}}